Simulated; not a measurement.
{"material": "amorphous CaTiO₃ on GaN", "family": "amorphous insulators on GaN and silicon carbide", "design": {"channel": "GaN", "host": "Ca", "guest": "Ti", "share": 0.5, "nitrogen": 0}, "what": "one cell of amorphous CaTiO₃", "formula": "Ca21Ti21O63", "method": "Quenched from the melt with the learned potential PET-MAD, which also gave the vibrations, and relaxed with its cell in r²SCAN (our DFT code). The gap with vibrations is from one snapshot, so its difference from the gap at rest is noisy. A gap is at Γ. It passes over one filled level for every 20 anions, and up to as many empty ones that are spread over fewer than ten atoms. The optical permittivity is from r²SCAN in VASP.", "check_against_measurements": {"summary": "Barriers for holes were compared with 18 photoemission values from three groups, mostly of simple oxides on GaN. A change of insulator within one group's values was 0.63 eV off, against 1.03 eV for predicting no change, but among the metal oxides alone it was hardly better than predicting no change. Barriers for electrons failed the same check (1.6 eV off, no better than no change), and oxynitrides, the interface's own dipole and the other properties are unchecked.", "properties": {"barrier for holes": {"bar": "missed, with an error in a change of 0.63 eV, where 0.5 was allowed and predicting no change gives 1.03", "least_change_taken_as_resolved": "0.65 eV"}}, "failed": {"barrier for electrons": "an error in a change of 1.63 eV, against a bar of 0.50 and 1.60 for predicting no change"}}, "known_limit": "Against 12 measured cases on GaN and SiC, ten of this method's conduction edges were within about 0.8 eV, as often high as low. MgO's was about 3 eV too low, and that of an oxide of Al and Ti 1.5 eV too high. So a change in the barrier for electrons between insulators was no better than predicting none.", "caveats": ["By our own rule, a cell is partly crystallised if its cations' strongest Bragg peak is over half a perfect crystal's. Glassy ones have 0.15 to 0.4 of it, and some lie between.", "The hybrid's gaps of these glasses can miss those of real films by about 2 eV either way. Silica's is 9.9 eV against a measured 8.9 (Afanas'ev and Stesmans, 2000), and MgO's barriers on GaN are 2.3 eV for holes and 0.1 for electrons, against a measured 1.2 and 2.8 (Supardan and colleagues, 2019)."], "quench_ps": 14.4, "partly_crystallised": false, "density_g_cm3": 3.186, "optical_permittivity_zz": 3.679, "gap_ev": {"r2scan": 3.783, "hse06": 4.809, "dielectric_dependent_pbe0": 5.793, "dielectric_dependent_pbe0_with_vibrations": 5.664}, "cations": {"Ca": {"anions_around": 6.048, "median_bond_angstrom": 2.384}, "Ti": {"anions_around": 4.857, "median_bond_angstrom": 1.884}}, "largest_force_left_ev_angstrom": 0.043, "structure_from_learned_potential": {"lattice_angstrom": [[11.436, 0.0, 0.0], [0.0, 11.436, 0.0], [0.0, 0.0, 11.436]], "sites_fractional": [["Ca", 0.7089, 0.3463, 0.1233], ["O", 0.4205, 0.3358, 0.1928], ["Ca", 0.2224, 0.3545, 0.8794], ["Ti", 0.2743, 0.7142, 0.4374], ["Ca", 0.1648, 0.2294, 0.5748], ["Ti", 0.1336, 0.1244, 0.3195], ["O", 0.8428, 0.4866, 0.0712], ["Ti", 0.2469, 0.9464, 0.6392], ["Ti", 0.9688, 0.0065, 0.7457], ["O", 0.255, 0.2009, 0.3894], ["Ti", 0.11, 0.6285, 0.9362], ["O", 0.7658, 0.1402, 0.1303], ["O", 0.4257, 0.3914, 0.4413], ["O", 0.6525, 0.9214, 0.1981], ["O", 0.7394, 0.0229, 0.3991], ["O", 0.1537, 0.9441, 0.0417], ["O", 0.2774, 0.3929, 0.6708], ["Ca", 0.3009, 0.0757, 0.095], ["O", 0.0934, 0.9133, 0.6943], ["O", 0.0891, 0.7031, 0.0984], ["Ti", 0.1584, 0.6222, 0.2154], ["Ca", 0.6148, 0.6392, 0.5011], ["O", 0.6923, 0.7477, 0.3475], ["Ca", 0.3646, 0.6861, 0.7369], ["Ca", 0.4757, 0.8315, 0.2659], ["O", 0.7436, 0.7015, 0.031], ["Ti", 0.0307, 0.5225, 0.4225], ["O", 0.2893, 0.0965, 0.6471], ["O", 0.4871, 0.6501, 0.1268], ["O", 0.0454, 0.1542, 0.7271], ["O", 0.3817, 0.4338, 0.9729], ["O", 0.3859, 0.8895, 0.0887], ["Ti", 0.7511, 0.3937, 0.3826], ["O", 0.4877, 0.9954, 0.3869], ["Ca", 0.5605, 0.4584, 0.8297], ["O", 0.7792, 0.6742, 0.615], ["Ti", 0.2414, 0.8265, 0.088], ["Ti", 0.9096, 0.0526, 0.4788], ["Ca", 0.5619, 0.7884, 0.9869], ["O", 0.8543, 0.2115, 0.4536], ["O", 0.2668, 0.7031, 0.9745], ["O", 0.885, 0.8181, 0.2179], ["Ca", 0.8169, 0.8644, 0.9323], ["Ca", 0.0001, 0.0907, 0.0667], ["O", 0.8683, 0.8643, 0.7344], ["Ca", 0.9787, 0.7695, 0.5981], ["O", 0.645, 0.9785, 0.9651], ["O", 0.1987, 0.0009, 0.2598], ["Ca", 0.0048, 0.3756, 0.1152], ["O", 0.9355, 0.0175, 0.8966], ["O", 0.8766, 0.5122, 0.3942], ["O", 0.0147, 0.2607, 0.9543], ["O", 0.2457, 0.8551, 0.4965], ["Ti", 0.7255, 0.8052, 0.683], ["Ti", 0.6341, 0.048, 0.1012], ["O", 0.5106, 0.3115, 0.6903], ["O", 0.1087, 0.6685, 0.3808], ["O", 0.6129, 0.8434, 0.5683], ["Ti", 0.428, 0.4123, 0.5993], ["Ti", 0.8201, 0.589, 0.9515], ["Ti", 0.5997, 0.9858, 0.4917], ["O", 0.6655, 0.2547, 0.329], ["O", 0.9572, 0.6624, 0.8946], ["O", 0.6669, 0.4882, 0.2868], ["Ti", 0.1535, 0.5089, 0.6497], ["Ca", 0.4477, 0.1279, 0.7526], ["O", 0.121, 0.4891, 0.9926], ["O", 0.0162, 0.5776, 0.5855], ["O", 0.828, 0.3025, 0.7542], ["O", 0.4259, 0.6845, 0.4005], ["O", 0.5866, 0.3168, 0.9772], ["Ca", 0.8438, 0.4925, 0.6663], ["O", 0.1792, 0.5981, 0.7837], ["Ca", 0.7179, 0.2278, 0.612], ["Ca", 0.2419, 0.368, 0.2943], ["O", 0.8582, 0.0581, 0.6286], ["Ca", 0.7976, 0.6288, 0.2182], ["O", 0.2483, 0.7661, 0.2512], ["Ca", 0.0563, 0.8674, 0.3088], ["O", 0.4963, 0.1322, 0.1258], ["O", 0.4907, 0.5499, 0.646], ["O", 0.577, 0.0914, 0.6019], ["Ti", 0.8144, 0.1743, 0.2925], ["O", 0.288, 0.5417, 0.1836], ["O", 0.0681, 0.0777, 0.4755], ["Ti", 0.4476, 0.2883, 0.0397], ["O", 0.1293, 0.222, 0.186], ["O", 0.3464, 0.203, 0.9428], ["O", 0.9095, 0.885, 0.4456], ["O", 0.8643, 0.3185, 0.2514], ["Ti", 0.3868, 0.5903, 0.0213], ["O", 0.9496, 0.0738, 0.2816], ["O", 0.2554, 0.6168, 0.564], ["Ca", 0.4701, 0.5156, 0.2805], ["O", 0.6609, 0.7842, 0.817], ["O", 0.7434, 0.5229, 0.8358], ["Ca", 0.4664, 0.2011, 0.3428], ["O", 0.3499, 0.8808, 0.7292], ["O", 0.4714, 0.6316, 0.895], ["O", 0.0757, 0.4879, 0.2619], ["Ti", 0.9722, 0.2752, 0.802], ["O", 0.0564, 0.3978, 0.7382], ["O", 0.124, 0.411, 0.483], ["Ti", 0.7759, 0.8733, 0.313], ["O", 0.7068, 0.4176, 0.5303]]}, "structure_after_r2scan": {"lattice_angstrom": [[11.161, 0.266, 0.299], [0.266, 11.747, 0.159], [0.299, 0.159, 11.366]], "sites_fractional": [["Ca", 0.6929, 0.3604, 0.1345], ["O", 0.4448, 0.3467, 0.1875], ["Ca", 0.2402, 0.3618, 0.8699], ["Ti", 0.2677, 0.7134, 0.4316], ["Ca", 0.1705, 0.2325, 0.5817], ["Ti", 0.1487, 0.1373, 0.3209], ["O", 0.8406, 0.4784, 0.063], ["Ti", 0.2555, 0.9458, 0.6212], ["Ti", 0.9699, 0.001, 0.737], ["O", 0.2582, 0.2141, 0.3951], ["Ti", 0.103, 0.6151, 0.9418], ["O", 0.7548, 0.1268, 0.1457], ["O", 0.4305, 0.3939, 0.4362], ["O", 0.6222, 0.9225, 0.2384], ["O", 0.7396, 0.0327, 0.3986], ["O", 0.1351, 0.9423, 0.0676], ["O", 0.3008, 0.4023, 0.6641], ["Ca", 0.2833, 0.0813, 0.0793], ["O", 0.0986, 0.9095, 0.6763], ["O", 0.0407, 0.674, 0.1081], ["Ti", 0.1394, 0.6219, 0.2192], ["Ca", 0.6263, 0.657, 0.4779], ["O", 0.7593, 0.7397, 0.3441], ["Ca", 0.3667, 0.6791, 0.725], ["Ca", 0.4091, 0.8997, 0.2991], ["O", 0.7448, 0.695, 0.0326], ["Ti", 0.0308, 0.5155, 0.4387], ["O", 0.2923, 0.09, 0.6471], ["O", 0.4973, 0.6149, 0.1083], ["O", 0.0429, 0.1454, 0.7327], ["O", 0.391, 0.426, 0.9685], ["O", 0.3834, 0.8891, 0.0773], ["Ti", 0.7435, 0.3876, 0.396], ["O", 0.4711, 0.0289, 0.4233], ["Ca", 0.5598, 0.4498, 0.8312], ["O", 0.7768, 0.676, 0.6077], ["Ti", 0.2427, 0.8261, 0.08], ["Ti", 0.9152, 0.0618, 0.4732], ["Ca", 0.5557, 0.7733, 0.9911], ["O", 0.8411, 0.2149, 0.4541], ["O", 0.2468, 0.6944, 0.987], ["O", 0.8795, 0.8908, 0.1835], ["Ca", 0.817, 0.8481, 0.9237], ["Ca", 0.953, 0.0677, 0.0639], ["O", 0.8666, 0.8617, 0.7163], ["Ca", 0.9864, 0.7684, 0.5788], ["O", 0.6493, 0.9573, 0.9927], ["O", 0.2317, 0.0149, 0.2691], ["Ca", 0.0087, 0.3629, 0.1154], ["O", 0.9309, 0.9959, 0.8896], ["O", 0.8802, 0.4675, 0.4449], ["O", 0.9923, 0.2429, 0.9642], ["O", 0.2554, 0.8598, 0.4723], ["Ti", 0.7228, 0.8059, 0.6747], ["Ti", 0.6253, 0.034, 0.1214], ["O", 0.5201, 0.3046, 0.6983], ["O", 0.1007, 0.6653, 0.3856], ["O", 0.6197, 0.8469, 0.5473], ["Ti", 0.4618, 0.4119, 0.5898], ["Ti", 0.8153, 0.5812, 0.9452], ["Ti", 0.6017, 0.998, 0.5008], ["O", 0.6575, 0.2666, 0.3286], ["O", 0.9543, 0.6519, 0.8847], ["O", 0.6791, 0.5032, 0.3035], ["Ti", 0.164, 0.5051, 0.6539], ["Ca", 0.4437, 0.1319, 0.7564], ["O", 0.1234, 0.4762, 0.9947], ["O", 0.0167, 0.5732, 0.5978], ["O", 0.8348, 0.3103, 0.7516], ["O", 0.4232, 0.6943, 0.3829], ["O", 0.5984, 0.3026, 0.9782], ["Ca", 0.8309, 0.4912, 0.6545], ["O", 0.1882, 0.5812, 0.7919], ["Ca", 0.7191, 0.2231, 0.6325], ["Ca", 0.2464, 0.3762, 0.2923], ["O", 0.8619, 0.0626, 0.6263], ["Ca", 0.8263, 0.6235, 0.2033], ["O", 0.2261, 0.7718, 0.236], ["Ca", 0.0604, 0.8986, 0.2774], ["O", 0.4816, 0.1244, 0.1337], ["O", 0.5014, 0.5512, 0.6334], ["O", 0.596, 0.0759, 0.6311], ["Ti", 0.81, 0.1805, 0.2923], ["O", 0.2822, 0.5466, 0.1899], ["O", 0.0737, 0.0935, 0.4776], ["Ti", 0.4553, 0.2799, 0.0413], ["O", 0.1577, 0.2334, 0.1869], ["O", 0.3536, 0.2055, 0.9376], ["O", 0.9223, 0.901, 0.431], ["O", 0.8582, 0.3188, 0.2448], ["Ti", 0.3823, 0.5756, 0.0198], ["O", 0.9659, 0.0954, 0.2816], ["O", 0.2502, 0.6289, 0.5665], ["Ca", 0.4738, 0.5237, 0.2821], ["O", 0.6539, 0.789, 0.8136], ["O", 0.7344, 0.5273, 0.8326], ["Ca", 0.465, 0.2121, 0.3422], ["O", 0.351, 0.8677, 0.7089], ["O", 0.4585, 0.628, 0.8874], ["O", 0.0599, 0.4899, 0.2701], ["Ti", 0.976, 0.2702, 0.8079], ["O", 0.0788, 0.3789, 0.7409], ["O", 0.1435, 0.4172, 0.4877], ["Ti", 0.781, 0.8855, 0.3099], ["O", 0.6727, 0.4039, 0.5394]]}, "run_times": ["r²SCAN and HSE06 on the channel's crystal in our DFT code (4 atoms): 11 s on 16 vCPUs (Intel Xeon).", "melt, quench and vibrations of the glass with PET-MAD, 6 runs (105 atoms): 1,193 to 3,010 s each on 4 vCPUs (AMD EPYC, Intel Xeon).", "r²SCAN relaxation of the glass in our DFT code, 6 runs (105 atoms): 126 to 550 s each on 16 vCPUs (AMD EPYC, Intel Xeon).", "levels of the glass in our DFT code, once with HSE06 and twice with dielectric-dependent PBE0, 6 runs (105 atoms): 254 to 736 s each on 16 vCPUs (AMD EPYC, Intel Xeon).", "melt and quench of the insulator on the channel with PET-MAD, 10 runs (287 atoms): 1,494 to 7,200 s each on 16 vCPUs (AMD EPYC).", "r²SCAN relaxation of the stack in our DFT code, 10 runs (377 atoms): 520 to 1,186 s each on 16 vCPUs (AMD EPYC, Intel Xeon)."]}